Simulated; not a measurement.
{"material": "amorphous Al₀.₅Hf₀.₅O₁.₀₇N₀.₄₆ on Si", "family": "amorphous insulators on silicon, germanium and other cubic channels", "design": {"channel": "Si", "host": "Hf", "guest": "Al", "share": 0.5, "nitrogen": 0.3}, "what": "one cell of amorphous Al₀.₅Hf₀.₅O₁.₀₇N₀.₄₆", "formula": "Al22Hf22N20O47", "method": "Quenched from the melt with the learned potential PET-MAD, which also gave the vibrations, and relaxed with its cell in r²SCAN (our DFT code). The gap with vibrations is from one snapshot, so its difference from the gap at rest is noisy. A gap is at Γ. It passes over one filled level for every 20 anions, and up to as many empty ones that are spread over fewer than ten atoms. The optical permittivity is from r²SCAN in VASP.", "check_against_measurements": {"summary": "This method failed its check, against internal photoemission from one group on 12 channels and photoemission from seven groups on silicon. Between channels, a change in the insulator's conduction edge over the channel's valence edge was 0.68 eV off (root mean square), where 0.5 was allowed and predicting no change gives 0.70. A change of insulator was 0.69 eV off for electrons, against 0.64, and 0.87 for holes, against 0.92. Without silica, both were about twice as far off as predicting no change. Against internal photoemission, the conduction edges of insulators other than silica lay 0.5 eV too low on silicon, on average, and 0.5 eV too high on germanium. Barriers for holes were 0.7 eV too high on average, and Al₂O₃'s and HfO₂'s on silicon 0.9 to 2.3 eV too high. Nine of the alloy channels weren't compared, SiGe among them. The channel's gap, which the barrier for electrons subtracts, is unchecked, as are the density, the permittivity and the bonds.", "properties": {}}, "caveats": ["By our own rule, a cell is partly crystallised if its cations' strongest Bragg peak is over half a perfect crystal's. Glassy ones have 0.15 to 0.4 of it, and some lie between.", "The hybrid's gaps of these glasses can miss those of real films by about 2 eV either way. Silica's is 9.9 eV against a measured 8.9 (Afanas'ev and Stesmans, 2000)."], "quench_ps": 13.8, "partly_crystallised": false, "density_g_cm3": 6.559, "optical_permittivity_zz": 3.98, "gap_ev": {"r2scan": 3.203, "hse06": 4.046, "dielectric_dependent_pbe0": 4.801, "dielectric_dependent_pbe0_with_vibrations": 4.649}, "cations": {"Al": {"anions_around": 4.273, "median_bond_angstrom": 1.825}, "Hf": {"anions_around": 5.955, "median_bond_angstrom": 2.123}}, "largest_force_left_ev_angstrom": 0.035, "structure_from_learned_potential": {"lattice_angstrom": [[11.222, 0.0, 0.0], [0.0, 11.222, 0.0], [0.0, 0.0, 11.222]], "sites_fractional": [["Al", 0.5438, 0.6015, 0.9129], ["N", 0.2226, 0.5274, 0.2254], ["N", 0.9492, 0.5917, 0.3149], ["Hf", 0.8656, 0.418, 0.6835], ["Hf", 0.4114, 0.9433, 0.2401], ["Hf", 0.5767, 0.507, 0.1898], ["Hf", 0.3752, 0.3977, 0.7735], ["N", 0.59, 0.9089, 0.2387], ["O", 0.0924, 0.8485, 0.714], ["O", 0.0093, 0.9332, 0.9817], ["Hf", 0.605, 0.7636, 0.1192], ["N", 0.8311, 0.4549, 0.489], ["Hf", 0.8135, 0.8531, 0.5338], ["O", 0.2601, 0.3686, 0.4479], ["Al", 0.204, 0.5457, 0.9226], ["O", 0.1333, 0.8839, 0.4388], ["O", 0.7256, 0.2384, 0.9956], ["O", 0.7525, 0.8741, 0.0452], ["O", 0.5405, 0.0232, 0.9415], ["Hf", 0.891, 0.2363, 0.8922], ["Hf", 0.0579, 0.3652, 0.115], ["N", 0.3734, 0.1125, 0.2755], ["N", 0.2108, 0.5878, 0.7606], ["O", 0.1238, 0.5784, 0.4668], ["N", 0.009, 0.5084, 0.6523], ["O", 0.6198, 0.1656, 0.3882], ["Al", 0.2689, 0.905, 0.5075], ["O", 0.1753, 0.7575, 0.2508], ["Al", 0.3456, 0.7978, 0.9443], ["O", 0.5279, 0.2943, 0.8198], ["Hf", 0.5094, 0.2264, 0.2523], ["N", 0.7145, 0.6315, 0.1772], ["O", 0.6609, 0.9298, 0.4639], ["Hf", 0.6603, 0.5931, 0.5667], ["Al", 0.8631, 0.447, 0.3128], ["Hf", 0.699, 0.3198, 0.4596], ["Hf", 0.0541, 0.9192, 0.2917], ["Al", 0.8365, 0.1418, 0.6175], ["Al", 0.762, 0.7112, 0.7891], ["N", 0.581, 0.4352, 0.5194], ["N", 0.7007, 0.3738, 0.2726], ["O", 0.44, 0.3877, 0.3196], ["N", 0.8667, 0.986, 0.6419], ["Al", 0.2146, 0.1377, 0.2451], ["O", 0.9368, 0.8258, 0.1859], ["O", 0.8807, 0.944, 0.3734], ["Hf", 0.3193, 0.6696, 0.1724], ["Al", 0.911, 0.8135, 0.0187], ["O", 0.9858, 0.3407, 0.2989], ["O", 0.1124, 0.0492, 0.8055], ["O", 0.0818, 0.4841, 0.9938], ["Al", 0.2762, 0.3936, 0.2932], ["Al", 0.402, 0.0583, 0.8845], ["O", 0.3089, 0.4183, 0.9412], ["Al", 0.2161, 0.9429, 0.7291], ["O", 0.3034, 0.8286, 0.6427], ["N", 0.9098, 0.7635, 0.839], ["Al", 0.9539, 0.1928, 0.3441], ["N", 0.4853, 0.6726, 0.2676], ["O", 0.3041, 0.1522, 0.9663], ["O", 0.8531, 0.1488, 0.2287], ["O", 0.4253, 0.104, 0.7369], ["Hf", 0.3864, 0.6707, 0.6869], ["Al", 0.8701, 0.6838, 0.2101], ["O", 0.6495, 0.129, 0.1671], ["O", 0.2988, 0.9334, 0.8733], ["N", 0.2344, 0.3065, 0.7003], ["Hf", 0.9545, 0.9465, 0.7921], ["O", 0.7169, 0.6995, 0.4324], ["Hf", 0.7995, 0.5276, 0.9991], ["Al", 0.3077, 0.1759, 0.6405], ["N", 0.9131, 0.2444, 0.7176], ["O", 0.7091, 0.7753, 0.6612], ["O", 0.7538, 0.5615, 0.7242], ["O", 0.1753, 0.0059, 0.1595], ["O", 0.8565, 0.4152, 0.8723], ["Al", 0.7663, 0.2661, 0.1595], ["O", 0.8552, 0.1876, 0.4653], ["Al", 0.9596, 0.5767, 0.4905], ["Al", 0.424, 0.3964, 0.492], ["O", 0.4503, 0.7393, 0.847], ["Al", 0.1168, 0.6171, 0.3131], ["N", 0.0332, 0.2168, 0.0073], ["Al", 0.3271, 0.2917, 0.0441], ["O", 0.4789, 0.6313, 0.0553], ["O", 0.681, 0.6834, 0.9222], ["N", 0.2217, 0.2862, 0.1752], ["O", 0.3866, 0.8837, 0.4049], ["Hf", 0.7188, 0.0274, 0.3234], ["O", 0.6853, 0.2045, 0.6268], ["O", 0.4922, 0.5366, 0.7807], ["Hf", 0.1782, 0.4512, 0.6015], ["O", 0.3578, 0.4956, 0.6068], ["O", 0.8674, 0.3968, 0.1151], ["O", 0.4354, 0.2559, 0.5795], ["N", 0.4823, 0.2995, 0.0883], ["Hf", 0.1308, 0.0674, 0.9851], ["O", 0.2509, 0.6807, 0.9953], ["N", 0.6267, 0.4732, 0.0037], ["Al", 0.587, 0.3232, 0.967], ["O", 0.3892, 0.8462, 0.0887], ["O", 0.9384, 0.7159, 0.5671], ["Al", 0.5433, 0.2037, 0.6865], ["O", 0.9098, 0.6577, 0.0548], ["O", 0.247, 0.0389, 0.5968], ["N", 0.503, 0.6868, 0.5532], ["Hf", 0.0368, 0.6807, 0.7238], ["O", 0.8255, 0.0615, 0.8887], ["Hf", 0.695, 0.0395, 0.0112], ["Hf", 0.5524, 0.7788, 0.409], ["O", 0.0855, 0.1093, 0.335]]}, "structure_after_r2scan": {"lattice_angstrom": [[11.103, -0.01, 0.121], [-0.01, 11.236, -0.009], [0.121, -0.009, 11.269]], "sites_fractional": [["Al", 0.5435, 0.5981, 0.9113], ["N", 0.2212, 0.5231, 0.2263], ["N", 0.9479, 0.5918, 0.314], ["Hf", 0.8604, 0.4196, 0.6847], ["Hf", 0.408, 0.9388, 0.2385], ["Hf", 0.575, 0.5049, 0.1853], ["Hf", 0.377, 0.3942, 0.7712], ["N", 0.5886, 0.9061, 0.2362], ["O", 0.0943, 0.8496, 0.7152], ["O", 0.0127, 0.9338, 0.9807], ["Hf", 0.6033, 0.7613, 0.1119], ["N", 0.8278, 0.4575, 0.4905], ["Hf", 0.8099, 0.8556, 0.5351], ["O", 0.2572, 0.3657, 0.4523], ["Al", 0.2025, 0.5462, 0.9216], ["O", 0.1323, 0.8849, 0.4396], ["O", 0.7306, 0.2392, 0.996], ["O", 0.7556, 0.8783, 0.0465], ["O", 0.5453, 0.0244, 0.9386], ["Hf", 0.899, 0.2408, 0.8916], ["Hf", 0.0616, 0.365, 0.1177], ["N", 0.3764, 0.1089, 0.2734], ["N", 0.2059, 0.5893, 0.7608], ["O", 0.1221, 0.5771, 0.4665], ["N", 0.0037, 0.5118, 0.6521], ["O", 0.6188, 0.1644, 0.3875], ["Al", 0.2679, 0.9052, 0.5084], ["O", 0.1769, 0.7558, 0.2523], ["Al", 0.3433, 0.7974, 0.9446], ["O", 0.529, 0.2913, 0.8217], ["Hf", 0.5102, 0.2261, 0.2532], ["N", 0.7167, 0.6273, 0.1689], ["O", 0.6572, 0.9277, 0.4619], ["Hf", 0.659, 0.5913, 0.5668], ["Al", 0.8616, 0.4483, 0.3165], ["Hf", 0.699, 0.3174, 0.46], ["Hf", 0.0553, 0.919, 0.2931], ["Al", 0.8378, 0.1425, 0.6173], ["Al", 0.7539, 0.7159, 0.7902], ["N", 0.58, 0.4323, 0.5227], ["N", 0.7027, 0.3727, 0.2731], ["O", 0.4395, 0.3864, 0.3237], ["N", 0.8658, 0.9866, 0.6434], ["Al", 0.2175, 0.1355, 0.2418], ["O", 0.9374, 0.8269, 0.1875], ["O", 0.88, 0.9453, 0.3751], ["Hf", 0.3182, 0.6642, 0.1698], ["Al", 0.912, 0.8181, 0.0205], ["O", 0.9844, 0.3411, 0.2986], ["O", 0.1153, 0.0526, 0.8051], ["O", 0.08, 0.484, 0.9956], ["Al", 0.2747, 0.3912, 0.2978], ["Al", 0.4049, 0.0572, 0.8863], ["O", 0.3108, 0.4189, 0.9404], ["Al", 0.2193, 0.944, 0.7304], ["O", 0.3061, 0.8306, 0.6426], ["N", 0.9045, 0.768, 0.836], ["Al", 0.9544, 0.1923, 0.3431], ["N", 0.4861, 0.6696, 0.2622], ["O", 0.3108, 0.154, 0.9698], ["O", 0.8543, 0.1479, 0.2298], ["O", 0.4203, 0.103, 0.7385], ["Hf", 0.3831, 0.6703, 0.6876], ["Al", 0.8716, 0.6836, 0.2072], ["O", 0.65, 0.1288, 0.1657], ["O", 0.2978, 0.9341, 0.8767], ["N", 0.2281, 0.3083, 0.7066], ["Hf", 0.9542, 0.9492, 0.7915], ["O", 0.7153, 0.6983, 0.4318], ["Hf", 0.8082, 0.5268, 0.0026], ["Al", 0.3005, 0.1768, 0.6444], ["N", 0.9117, 0.247, 0.7158], ["O", 0.7031, 0.7773, 0.6614], ["O", 0.7487, 0.5651, 0.7277], ["O", 0.1811, 0.0028, 0.1575], ["O", 0.8622, 0.4174, 0.8702], ["Al", 0.7696, 0.2647, 0.1601], ["O", 0.858, 0.1907, 0.4671], ["Al", 0.9574, 0.5773, 0.4915], ["Al", 0.4216, 0.3957, 0.4942], ["O", 0.4456, 0.7366, 0.8453], ["Al", 0.116, 0.616, 0.3143], ["N", 0.0393, 0.2172, 0.0087], ["Al", 0.3328, 0.2948, 0.0455], ["O", 0.4752, 0.6209, 0.0547], ["O", 0.67, 0.6964, 0.9244], ["N", 0.2259, 0.2853, 0.1774], ["O", 0.3859, 0.8808, 0.4044], ["Hf", 0.7167, 0.024, 0.3214], ["O", 0.6834, 0.2007, 0.6253], ["O", 0.4907, 0.536, 0.7787], ["Hf", 0.1741, 0.4501, 0.606], ["O", 0.3552, 0.4952, 0.6081], ["O", 0.8702, 0.3939, 0.1111], ["O", 0.4321, 0.2591, 0.5882], ["N", 0.4884, 0.3093, 0.0922], ["Hf", 0.1351, 0.0673, 0.9843], ["O", 0.2481, 0.6803, 0.9963], ["N", 0.6338, 0.4753, 0.9938], ["Al", 0.5926, 0.3245, 0.9653], ["O", 0.3992, 0.8415, 0.0843], ["O", 0.9363, 0.7185, 0.5651], ["Al", 0.5413, 0.2003, 0.6883], ["O", 0.916, 0.6627, 0.0509], ["O", 0.2463, 0.0393, 0.5963], ["N", 0.5001, 0.6823, 0.5496], ["Hf", 0.032, 0.6846, 0.722], ["O", 0.833, 0.0655, 0.8894], ["Hf", 0.6982, 0.0424, 0.0101], ["Hf", 0.5506, 0.7751, 0.4069], ["O", 0.0861, 0.108, 0.3318]]}, "run_times": ["r²SCAN and HSE06 on the channel's crystal in our DFT code (8 atoms): 26 s on 16 vCPUs (Intel Xeon).", "melt, quench and vibrations of the glass with PET-MAD, 6 runs (111 atoms): 2,237 to 5,123 s each on 4 vCPUs (AMD EPYC).", "r²SCAN relaxation of the glass in our DFT code, 6 runs (111 atoms): 168 to 415 s each on 16 vCPUs (AMD EPYC, Intel Xeon).", "levels of the glass in our DFT code, once with HSE06 and twice with dielectric-dependent PBE0, 6 runs (111 atoms): 306 to 1,129 s each on 16 vCPUs (AMD EPYC, Intel Xeon).", "melt and quench of the insulator on the channel with PET-MAD, 10 runs (228 atoms): 511 to 2,838 s each on 16 vCPUs (AMD EPYC, Intel Xeon).", "r²SCAN relaxation of the stack in our DFT code, 10 runs (228 atoms): 135 to 395 s each on 16 vCPUs (AMD EPYC, Intel Xeon)."]}